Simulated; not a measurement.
{"formula": "BaZn2Ga6", "space_group": "P4/mmm", "property": "relaxed structure and formation energy", "method": {"name": "r²SCAN", "program": "dft", "known_error": "On alloys and other crystals with few anions or none in our tests, it missed measured formation enthalpies by 0.05 eV per atom and volumes by 1.5% on average. Its competing phases and elements may have used any of our builds. Put on one zero, their energies agreed within 0.13 meV per atom in nine of ten, but about one magnetic run in fifty ended in another state."}, "notes": ["A learned potential took the relaxation's first steps, and DFT finished it. No distortion of lower symmetry was looked for, except any that an order of spins or orbitals brings, so the crystal may be unstable against one.", "The hull is built from a list of measured and predicted phases of these elements, in the same method. Most of those were relaxed by a learned potential and then loosely by DFT, which in a few left the potential's cell as it was.", "The states at the Fermi level are averaged over about 0.1 eV.", "A label such as Ga1 counts that element's sites, in the structure's order.", "The formation energy is relative to bcc Ba, hcp Zn and α-Ga.", "Our list of phases has no other structure of this formula, so none was compared."], "structure": {"cell": {"a": 4.82, "c": 7.819}, "sites": [["Ba", "1a", 0, 0, 0], ["Zn", "2h", 0.5, 0.5, 0.1589], ["Ga", "1b", 0, 0, 0.5], ["Ga", "1d", 0.5, 0.5, 0.5], ["Ga", "4i", 0, 0.5, 0.3216]], "relaxed_in": "r²SCAN", "before_relaxation": {"source": "a calculated one from the Alexandria database", "space_group": "P4/mmm", "cell": {"a": 4.906, "c": 7.86}, "sites": [["Ba", "1a", 0, 0, 0], ["Zn", "2h", 0.5, 0.5, 0.1593], ["Ga", "1b", 0, 0, 0.5], ["Ga", "1d", 0.5, 0.5, 0.5], ["Ga", "4i", 0, 0.5, 0.3187]]}}, "values": {"formation_energy_eV_per_atom": -0.189, "energy_above_hull_meV_per_atom": 108, "cohesive_energy_eV_per_atom": 2.63, "band_gap_eV": 0.0, "states_at_fermi_level_per_eV_per_atom": 0.3, "unenhanced_sommerfeld_coefficient_mJ_per_K2_per_mol_of_atoms": 0.7, "density_g_per_cm3": 6.28, "volume_Å3_per_atom": 20.18, "magnetic_order": "none", "dimensions_of_bonding": 3, "is_polar": false, "nearest_neighbours_Å": {"Zn–Zn": 2.49, "Zn–Ga": 2.67, "Ga–Ga": 2.78, "Ba–Ga": 3.48}, "neighbours": {"Ba": "8 Ga at 3.48 Å and 8 Zn at 3.63 Å", "Zn": "1 Zn at 2.49 Å, 5 Ga (1 at 2.67 and 4 at 2.73 Å) and 4 Ba at 3.63 Å", "Ga1": "8 Ga at 2.78 Å [cube]", "Ga2": "2 Zn at 2.67 Å and 8 Ga at 2.78 Å", "Ga3": "2 Zn at 2.73 Å, 5 Ga (4 at 2.78 and 1 at 2.79 Å) and 2 Ba at 3.48 Å [4 more Ga at 3.41 Å]"}, "lowest_mixture_of_other_formulas": [{"formula": "BaZnGa6", "space_group": "P4/mmm", "share_of_atoms": 0.815, "formation_energy_eV_per_atom": -0.33, "structure_is_from": "Alexandria"}, {"formula": "BaZn13", "space_group": "Fm-3c", "share_of_atoms": 0.13, "formation_energy_eV_per_atom": -0.216, "structure_is_from": "the Materials Project"}, {"formula": "Ga", "share_of_atoms": 0.056}], "energy_above_that_mixture_meV_per_atom": 108}, "notes_on_the_results": {"notes": ["No moments survive from a start with parallel spins."]}, "run_times": {"relaxation_and_ground_state": ["The learned potential PET-MAD, first guess at the structure, which DFT may not use (9 atoms): 12 s on 4 vCPUs (AMD EPYC).", "r²SCAN single point, 4 runs (9 atoms): from 8 s (192 k-points, light settings) to 15 s (500 k-points) on 4 vCPUs (AMD EPYC), summing to 44 s.", "r²SCAN relaxation (9 atoms, 216 k-points, 4 steps): 13 s on 4 vCPUs (AMD EPYC).", "r²SCAN relaxation (9 atoms, 500 k-points, 4 steps): 12 s on 16 vCPUs (AMD EPYC).", "r²SCAN single point with band energies (9 atoms, 256 k-points, bands at 144 k-points): 9 s on 16 vCPUs (AMD EPYC).", "Together these used 10 vCPU-minutes."]}}